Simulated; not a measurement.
{"material": "NiB on GaAs(001)", "family": "metallic compounds on III–V and II–VI semiconductors", "design": {"semiconductor": "GaAs", "face": "(001)", "contact": "NiB"}, "name": "NiB on GaAs(001)", "semiconductor": "GaAs", "semiconductor_face": "(001)", "contact": "NiB", "contact_structure": "relaxed from COD 9008947", "contact_space_group": "Cmcm", "spin": "none, so any magnetic order is left out", "terminating_element": null, "segregated_element": null, "method": "Periodic cells of alternating semiconductor and contact, each with two interfaces and its own orientation of the contact, which takes the strain. The learned potential PET-MAD chose each cell's endings and arrangement. Our DFT code then relaxed all but the semiconductor's middle in r²SCAN (PAW, 480 eV). A barrier joins r²SCAN's Fermi level to the bulk's HSE06 band edges through the electrostatic potential in that middle, with spin–orbit coupling in the valence edge. It and the interface energy are means of the cell's two interfaces. The interface energy is against the bulk semiconductor and the strained contact, whose strain energy is the learned potential's, at the chemical potentials given, which are in the middle of any range that is left free, and against the pure element for any added atoms. That with no reservoir has each cell at the potentials that favour it least, of those that the two crystals allow. A relaxation has settled once its forces are under 0.12 eV/Å and the next step promises under 0.03 eV, or once they are under 0.35 eV/Å and two steps have gained under 0.03 eV.", "check_against_measurements": {"summary": "This method failed its comparison with measurements on such contacts. Against 47 published barriers of cleanly laid contacts on III–V crystals, nearly all pure metals and two on an antimony-covered face, it was 0.30 eV off (root mean square), and 0.19 eV too low on average. The difference between two contacts on one crystal was 0.22 eV off, which is worse than the 0.17 eV of predicting none, though the difference between two semiconductors under one metal did beat that. These compounds, the ordered alloys and interface energies are unchecked. So these values are this method's, and aren't known to be a real contact's.", "properties": {}}, "notes": ["with one cell, the barrier is that of the arrangement found, and another search could give a different one", "arsenic's chemical potential is against its layers as r²SCAN relaxed them, which lie much further apart than in grey arsenic", "every interface is clean and at 0 K; the search lets the outer 3 to 4 Å of each crystal mix, which for a reactive metal can take up most or all of the contact, as that may be only 11 Å thick", "the search is short and can miss the lowest arrangement, and the barriers have no image lowering or band bending", "the k-mesh is shifted to leave out the zone's centre, so states at a band's very edge aren't sampled; a negative barrier means that the Fermi level lies in the band, and its size is rough", "VASP supplied the band edges' small steps from the k-mesh to the true extrema, and the spin–orbit shift"], "electron_barrier_eV": 0.76, "hole_barrier_eV": 0.47, "hse06_band_gap_eV": 1.23, "interface_energy_J_per_m2": 0.77, "interface_energy_with_no_reservoir_J_per_m2": 1.09, "values_are": "means over the cells", "cells_without_a_result": 0, "barrier_standard_error_eV": 0.14, "barrier_standard_error_is": "from the 0.14 eV by which such a contact's cells usually scatter", "chemical_potentials_against_the_elements_eV": {"Ga": -0.45, "As": -0.45, "Ni": -0.25, "B": -0.25}, "cells": [{"contact_face": "(110)", "contact_strains_percent": [1.9, 1.5], "area_angstrom2": 96.5, "formula": "As54B64Ga54Ni80", "electron_barrier_eV": 0.76, "hole_barrier_eV": 0.47, "interface_energy_J_per_m2": 0.77, "rough_electron_barriers_at_the_semiconductors_upper_and_lower_faces_from_the_field_in_its_middle_eV": [0.69, 0.82], "k_mesh": [4, 2, 1], "largest_force_eV_per_angstrom": 0.042, "relaxation_settled": true, "thickest_mixed_layer_angstrom": 0.0, "contact_atoms": 144, "contact_atoms_over_3.6_angstrom_from_the_semiconductors": 90, "structure_from_the_learned_potential": {"lattice_angstrom": [[8.019, 0.0, 0.0], [0.0, 12.029, 0.0], [-1.737, 6.013, 38.143]], "species": ["Ni", "Ni", "Ni", "Ni", "Ni", "Ni", "Ni", "Ni", "B", "B", "B", "B", "B", "B", "B", "B", "B", "B", "B", "B", "B", "B", "B", "B", "Ni", "Ni", "Ni", "Ni", "Ni", "Ni", "Ni", "Ni", "Ni", "Ni", "Ni", "Ni", "Ni", "Ni", "Ni", "Ni", "Ga", "Ga", "Ga", "Ga", "Ga", "Ga", "As", "As", "As", "As", "As", "As", "Ga", "Ga", "Ga", "Ga", "Ga", "Ga", "As", "As", "As", "As", "As", "As", "Ga", "Ga", "Ga", "Ga", "Ga", "Ga", "As", "As", "As", "As", "As", "As", "Ga", "Ga", "Ga", "Ga", "Ga", "Ga", "As", "As", "As", "As", "As", "As", "Ga", "Ga", "Ga", "Ga", "Ga", "Ga", "As", "As", "As", "As", "As", "As", "Ga", "Ga", "Ga", "Ga", "Ga", "Ga", "As", "As", "As", "As", "As", "As", "Ga", "Ga", "Ga", "Ga", "Ga", "Ga", "As", "As", "As", "As", "As", "As", "Ga", "Ga", "Ga", "Ga", "Ga", "Ga", "As", "As", "As", "As", "As", "As", "Ga", "Ga", "Ga", "Ga", "Ga", "Ga", "As", "As", "As", "As", "As", "As", "Ni", "Ni", "Ni", "Ni", "Ni", "Ni", "Ni", "Ni", "Ni", "Ni", "Ni", "Ni", "Ni", "Ni", "Ni", "Ni", "B", "B", "B", "B", "B", "B", "B", "B", "B", "B", "B", "B", "B", "B", "B", "B", "Ni", "Ni", "Ni", "Ni", "Ni", "Ni", "Ni", "Ni", "Ni", "Ni", "Ni", "Ni", "Ni", "Ni", "Ni", "Ni", "B", "B", "B", "B", "B", "B", "B", "B", "B", "B", "B", "B", "B", "B", "B", "B", "Ni", "Ni", "Ni", "Ni", "Ni", "Ni", "Ni", "Ni", "Ni", "Ni", "Ni", "Ni", "Ni", "Ni", "Ni", "Ni", "B", "B", "B", "B", "B", "B", "B", "B", "B", "B", "B", "B", "B", "B", "B", "B", "Ni", "Ni", "Ni", "Ni", "Ni", "Ni", "Ni", "Ni"], "cartesian_positions_angstrom": [[4.961, 9.53, -16.777], [4.962, 6.49, -16.777], [0.945, 9.54, -16.766], [0.95, 0.493, -16.766], [0.95, 3.496, -16.766], [0.945, 6.48, -16.767], [4.958, 0.502, -16.763], [4.958, 3.488, -16.764], [2.96, 9.538, -15.942], [2.945, 3.498, -15.944], [2.962, 6.481, -15.943], [2.944, 0.49, -15.94], [6.954, 0.49, -15.933], [6.953, 3.498, -15.932], [6.979, 9.544, -15.928], [6.978, 6.474, -15.93], [1.959, 8.009, -15.608], [5.975, 8.009, -15.608], [1.971, 1.994, -15.592], [5.973, 1.994, -15.59], [1.968, 11.01, -15.479], [5.987, 11.01, -15.476], [1.969, 5.008, -15.485], [5.986, 5.006, -15.475], [3.972, 8.009, -15.063], [7.984, 8.008, -15.05], [7.994, 1.994, -15.018], [3.993, 11.033, -15.005], [3.973, 1.996, -14.988], [3.994, 4.986, -15.006], [8.002, 11.055, -14.962], [8.001, 4.965, -14.965], [5.92, 9.397, -14.205], [1.919, 9.399, -14.205], [5.92, 6.62, -14.208], [1.919, 6.615, -14.209], [1.982, 3.458, -14.101], [5.965, 3.438, -14.096], [5.963, 0.548, -14.102], [1.985, 0.537, -14.092], [4.003, 11.981, -12.837], [3.998, 4.035, -12.838], [8.017, 0.046, -12.762], [4.035, 8.01, -12.773], [8.016, 3.949, -12.764], [0.029, 8.01, -12.758], [1.89, 2.006, -12.201], [6.242, 1.99, -12.19], [4.002, 5.99, -11.309], [4.006, 10.028, -11.308], [8.017, 10.05, -11.309], [8.014, 5.97, -11.308], [6.008, 10.033, -9.877], [6.003, 5.993, -9.878], [2.0, 5.996, -9.877], [2.003, 10.033, -9.878], [5.273, 1.996, -9.864], [2.767, 2.0, -9.844], [5.996, 0.036, -8.535], [5.994, 3.96, -8.536], [2.031, 0.034, -8.534], [2.031, 3.964, -8.532], [6.016, 8.013, -8.495], [1.997, 8.014, -8.492], [0.001, 0.046, -7.131], [0.0, 3.958, -7.13], [4.013, 11.999, -7.073], [8.016, 8.016, -7.067], [4.008, 8.016, -7.079], [4.013, 4.034, -7.073], [4.01, 2.002, -5.675], [4.01, 6.021, -5.656], [4.01, 10.01, -5.656], [8.02, 2.002, -5.666], [8.02, 5.985, -5.691], [8.02, 10.047, -5.692], [6.015, 10.024, -4.253], [6.015, 2.005, -4.253], [6.015, 6.015, -4.253], [2.005, 10.024, -4.253], [2.005, 2.005, -4.253], [2.005, 6.015, -4.253], [6.015, 0.0, -2.835], [6.015, 4.01, -2.835], [6.015, 8.019, -2.835], [2.005, 12.029, -2.835], [2.005, 4.01, -2.835], [2.005, 8.019, -2.835], [0.0, 8.019, -1.418], [0.0, 0.0, -1.418], [0.0, 4.01, -1.418], [4.01, 8.019, -1.418], [4.01, 0.0, -1.418], [4.01, 4.01, -1.418], [0.0, 10.024, 0.0], [0.0, 2.005, 0.0], [0.0, 6.015, 0.0], [4.01, 10.024, 0.0], [4.01, 2.005, 0.0], [4.01, 6.015, 0.0], [2.005, 6.015, 1.418], [2.005, 10.024, 1.418], [2.005, 2.005, 1.418], [6.015, 6.015, 1.418], [6.015, 10.024, 1.418], [6.015, 2.005, 1.418], [2.005, 8.019, 2.835], [2.005, 12.029, 2.835], [2.005, 4.01, 2.835], [6.015, 8.019, 2.835], [6.015, 12.029, 2.835], [6.015, 4.01, 2.835], [4.01, 4.01, 4.253], [4.01, 8.019, 4.253], [4.01, 0.0, 4.253], [8.019, 4.01, 4.253], [8.019, 8.019, 4.253], [8.019, 0.0, 4.253], [4.003, 6.02, 5.681], [4.003, 10.018, 5.681], [4.013, 2.005, 5.66], [8.013, 6.02, 5.681], [8.013, 10.018, 5.681], [8.023, 2.005, 5.66], [2.009, 2.008, 7.068], [6.018, 2.008, 7.068], [1.997, 6.034, 7.106], [6.006, 6.034, 7.106], [1.997, 10.011, 7.106], [6.006, 10.011, 7.106], [2.023, 0.011, 8.497], [6.032, 4.003, 8.498], [6.033, 0.011, 8.497], [2.023, 4.003, 8.498], [1.982, 8.021, 8.567], [5.992, 8.021, 8.567], [4.032, 3.956, 9.898], [4.032, 0.054, 9.898], [0.022, 3.956, 9.898], [0.022, 0.054, 9.898], [3.984, 8.021, 10.007], [7.993, 8.021, 10.007], [3.96, 5.927, 11.398], [3.963, 10.113, 11.397], [7.97, 5.927, 11.398], [7.973, 10.113, 11.397], [7.985, 2.004, 11.406], [3.975, 2.004, 11.406], [6.015, 5.211, 12.724], [6.015, 10.819, 12.723], [2.005, 10.819, 12.723], [2.005, 5.211, 12.724], [2.001, 2.002, 12.723], [6.011, 2.002, 12.723], [2.056, 8.011, 12.923], [6.065, 8.012, 12.922], [3.976, 0.499, 13.502], [7.986, 0.499, 13.502], [7.986, 3.5, 13.503], [3.976, 3.499, 13.504], [3.988, 6.537, 13.638], [7.997, 6.538, 13.638], [3.988, 9.491, 13.637], [7.998, 9.491, 13.637], [1.977, 0.462, 14.06], [5.987, 0.462, 14.06], [5.987, 3.538, 14.061], [1.977, 3.538, 14.061], [1.99, 6.523, 14.23], [6.0, 6.523, 14.23], [6.0, 9.504, 14.228], [1.991, 9.504, 14.228], [4.997, 4.985, 14.522], [4.997, 11.042, 14.522], [0.987, 4.985, 14.522], [0.987, 11.042, 14.522], [4.993, 1.999, 14.511], [0.983, 1.999, 14.511], [5.0, 8.014, 14.616], [0.99, 8.014, 14.616], [2.981, 1.998, 15.304], [6.99, 1.998, 15.304], [2.998, 11.058, 15.333], [7.007, 4.968, 15.333], [2.997, 4.968, 15.333], [7.007, 11.058, 15.333], [7.034, 8.013, 15.419], [3.024, 8.013, 15.419], [1.008, 9.549, 16.102], [5.018, 9.548, 16.102], [0.997, 0.512, 16.053], [5.007, 0.512, 16.052], [0.997, 3.484, 16.053], [5.007, 3.484, 16.053], [1.008, 6.478, 16.103], [5.018, 6.478, 16.103], [7.028, 9.531, 16.872], [3.018, 9.531, 16.871], [7.026, 0.507, 16.837], [3.016, 0.507, 16.837], [7.026, 3.487, 16.837], [3.016, 3.487, 16.837], [7.028, 6.492, 16.872], [3.018, 6.492, 16.871], [6.098, 8.011, 17.26], [2.088, 8.011, 17.26], [6.099, 11.033, 17.229], [2.089, 11.033, 17.229], [6.09, 1.996, 17.211], [2.08, 1.997, 17.211], [6.098, 4.989, 17.229], [2.089, 4.989, 17.229], [4.12, 8.011, 17.991], [0.111, 8.011, 17.99], [4.119, 11.036, 17.979], [0.108, 11.036, 17.98], [4.118, 1.996, 17.968], [0.107, 1.996, 17.969], [4.118, 4.985, 17.98], [0.108, 4.985, 17.98], [2.105, 9.522, 18.762], [6.114, 9.522, 18.763], [2.106, 0.498, 18.75], [6.116, 0.497, 18.752], [2.106, 3.494, 18.751], [6.116, 3.494, 18.752], [2.104, 6.498, 18.762], [6.114, 6.498, 18.763], [0.124, 9.517, 19.502], [4.134, 9.517, 19.504], [0.126, 0.494, 19.503], [4.139, 0.494, 19.5], [0.126, 3.496, 19.503], [4.138, 3.496, 19.5], [0.124, 6.502, 19.503], [4.134, 6.502, 19.505], [7.201, 8.009, 19.882], [3.193, 8.008, 19.882], [7.209, 11.016, 19.883], [3.202, 11.016, 19.883], [7.21, 1.994, 19.885], [3.204, 1.994, 19.88], [7.209, 5.001, 19.883], [3.201, 5.002, 19.884], [5.208, 8.009, 20.639], [1.197, 8.008, 20.636], [5.214, 11.006, 20.668], [1.205, 11.01, 20.659], [5.218, 1.994, 20.656], [1.201, 1.994, 20.651], [5.214, 5.009, 20.667], [1.205, 5.007, 20.66]]}, "structure_relaxed_in_r2scan": {"lattice_angstrom": [[8.019, 0.0, 0.0], [0.0, 12.029, 0.0], [-1.786, 6.015, 38.172]], "species": ["Ni", "Ni", "Ni", "Ni", "Ni", "Ni", "Ni", "Ni", "B", "B", "B", "B", "B", "B", "B", "B", "B", "B", "B", "B", "B", "B", "B", "B", "Ni", "Ni", "Ni", "Ni", "Ni", "Ni", "Ni", "Ni", "Ni", "Ni", "Ni", "Ni", "Ni", "Ni", "Ni", "Ni", "Ga", "Ga", "Ga", "Ga", "Ga", "Ga", "As", "As", "As", "As", "As", "As", "Ga", "Ga", "Ga", "Ga", "Ga", "Ga", "As", "As", "As", "As", "As", "As", "Ga", "Ga", "Ga", "Ga", "Ga", "Ga", "As", "As", "As", "As", "As", "As", "Ga", "Ga", "Ga", "Ga", "Ga", "Ga", "As", "As", "As", "As", "As", "As", "Ga", "Ga", "Ga", "Ga", "Ga", "Ga", "As", "As", "As", "As", "As", "As", "Ga", "Ga", "Ga", "Ga", "Ga", "Ga", "As", "As", "As", "As", "As", "As", "Ga", "Ga", "Ga", "Ga", "Ga", "Ga", "As", "As", "As", "As", "As", "As", "Ga", "Ga", "Ga", "Ga", "Ga", "Ga", "As", "As", "As", "As", "As", "As", "Ga", "Ga", "Ga", "Ga", "Ga", "Ga", "As", "As", "As", "As", "As", "As", "Ni", "Ni", "Ni", "Ni", "Ni", "Ni", "Ni", "Ni", "Ni", "Ni", "Ni", "Ni", "Ni", "Ni", "Ni", "Ni", "B", "B", "B", "B", "B", "B", "B", "B", "B", "B", "B", "B", "B", "B", "B", "B", "Ni", "Ni", "Ni", "Ni", "Ni", "Ni", "Ni", "Ni", "Ni", "Ni", "Ni", "Ni", "Ni", "Ni", "Ni", "Ni", "B", "B", "B", "B", "B", "B", "B", "B", "B", "B", "B", "B", "B", "B", "B", "B", "Ni", "Ni", "Ni", "Ni", "Ni", "Ni", "Ni", "Ni", "Ni", "Ni", "Ni", "Ni", "Ni", "Ni", "Ni", "Ni", "B", "B", "B", "B", "B", "B", "B", "B", "B", "B", "B", "B", "B", "B", "B", "B", "Ni", "Ni", "Ni", "Ni", "Ni", "Ni", "Ni", "Ni"], "cartesian_positions_angstrom": [[4.982, 9.54, -16.785], [4.982, 6.483, -16.785], [0.966, 9.548, -16.769], [0.974, 0.495, -16.757], [0.974, 3.498, -16.757], [0.966, 6.476, -16.77], [4.978, 0.506, -16.762], [4.978, 3.488, -16.762], [2.982, 9.54, -15.959], [2.977, 3.506, -15.952], [2.982, 6.483, -15.96], [2.976, 0.487, -15.951], [6.98, 0.485, -15.942], [6.98, 3.508, -15.942], [6.998, 9.546, -15.947], [6.998, 6.478, -15.947], [1.977, 8.011, -15.653], [5.993, 8.011, -15.651], [2.002, 1.997, -15.627], [6.003, 1.997, -15.62], [1.996, 11.011, -15.484], [6.014, 11.012, -15.488], [1.996, 5.012, -15.486], [6.014, 5.011, -15.488], [3.982, 8.011, -15.095], [7.992, 8.011, -15.079], [8.008, 1.997, -15.027], [4.011, 11.027, -14.999], [3.996, 1.997, -14.983], [4.011, 4.996, -15.0], [8.021, 11.042, -14.961], [8.02, 4.981, -14.962], [5.925, 9.382, -14.231], [1.936, 9.379, -14.227], [5.925, 6.641, -14.232], [1.935, 6.642, -14.228], [2.004, 3.436, -14.118], [5.987, 3.435, -14.107], [5.988, 0.56, -14.108], [2.005, 0.561, -14.116], [4.004, 11.982, -12.83], [4.001, 4.042, -12.83], [8.013, 0.022, -12.77], [4.06, 8.014, -12.793], [8.013, 3.977, -12.77], [0.071, 8.014, -12.778], [1.748, 2.001, -12.194], [6.191, 1.997, -12.189], [3.982, 5.996, -11.291], [3.982, 10.031, -11.29], [7.994, 10.049, -11.293], [7.995, 5.981, -11.294], [5.987, 10.032, -9.87], [5.987, 5.999, -9.87], [1.98, 5.999, -9.868], [1.98, 10.033, -9.868], [5.227, 2.0, -9.864], [2.747, 2.002, -9.854], [5.98, 0.041, -8.53], [5.98, 3.961, -8.531], [2.006, 0.039, -8.524], [2.006, 3.965, -8.524], [6.007, 8.016, -8.478], [1.991, 8.016, -8.477], [-0.014, 0.044, -7.127], [-0.014, 3.961, -7.127], [3.998, 12.003, -7.075], [8.011, 8.017, -7.058], [4.001, 8.017, -7.07], [3.998, 4.031, -7.076], [4.006, 2.003, -5.67], [4.007, 6.018, -5.653], [4.007, 10.016, -5.653], [8.015, 2.003, -5.661], [8.016, 5.984, -5.685], [8.016, 10.05, -5.686], [6.015, 10.024, -4.253], [6.015, 2.005, -4.253], [6.015, 6.015, -4.253], [2.005, 10.024, -4.253], [2.005, 2.005, -4.253], [2.005, 6.015, -4.253], [6.015, 0.0, -2.835], [6.015, 4.01, -2.835], [6.015, 8.019, -2.835], [2.005, 12.029, -2.835], [2.005, 4.01, -2.835], [2.005, 8.019, -2.835], [0.0, 8.019, -1.418], [0.0, 0.0, -1.418], [0.0, 4.01, -1.418], [4.01, 8.019, -1.418], [4.01, 0.0, -1.418], [4.01, 4.01, -1.418], [0.0, 10.024, 0.0], [0.0, 2.005, 0.0], [0.0, 6.015, 0.0], [4.01, 10.024, 0.0], [4.01, 2.005, 0.0], [4.01, 6.015, 0.0], [2.005, 6.015, 1.418], [2.005, 10.024, 1.418], [2.005, 2.005, 1.418], [6.015, 6.015, 1.418], [6.015, 10.024, 1.418], [6.015, 2.005, 1.418], [2.005, 8.019, 2.835], [2.005, 12.029, 2.835], [2.005, 4.01, 2.835], [6.015, 8.019, 2.835], [6.015, 12.029, 2.835], [6.015, 4.01, 2.835], [4.01, 4.01, 4.253], [4.01, 8.019, 4.253], [4.01, 0.0, 4.253], [8.019, 4.01, 4.253], [8.019, 8.019, 4.253], [8.019, 0.0, 4.253], [4.01, 6.019, 5.677], [4.01, 10.02, 5.677], [4.017, 2.005, 5.664], [8.019, 6.019, 5.677], [8.019, 10.02, 5.677], [8.027, 2.005, 5.664], [2.014, 2.005, 7.076], [6.024, 2.005, 7.075], [2.005, 6.034, 7.1], [6.015, 6.034, 7.1], [2.005, 10.005, 7.1], [6.015, 10.005, 7.1], [2.027, 0.003, 8.495], [6.036, 4.007, 8.495], [6.037, 0.003, 8.495], [2.026, 4.008, 8.495], [1.995, 8.02, 8.553], [6.005, 8.02, 8.552], [4.037, 3.963, 9.914], [4.038, 0.044, 9.914], [0.027, 3.963, 9.914], [0.028, 0.044, 9.914], [3.999, 8.019, 10.001], [8.008, 8.019, 10.001], [3.976, 5.947, 11.398], [3.976, 10.09, 11.398], [7.986, 5.947, 11.398], [7.987, 10.09, 11.398], [8.001, 2.003, 11.408], [3.991, 2.003, 11.407], [6.028, 5.214, 12.71], [6.028, 10.813, 12.71], [2.018, 10.813, 12.71], [2.018, 5.214, 12.71], [2.014, 1.998, 12.713], [6.024, 1.998, 12.713], [2.071, 8.011, 12.909], [6.082, 8.011, 12.908], [3.983, 0.498, 13.507], [7.993, 0.498, 13.507], [7.993, 3.498, 13.507], [3.983, 3.497, 13.507], [4.005, 6.533, 13.642], [8.015, 6.533, 13.642], [4.005, 9.492, 13.64], [8.015, 9.492, 13.64], [1.978, 0.461, 14.058], [5.988, 0.46, 14.058], [5.988, 3.536, 14.058], [1.979, 3.536, 14.059], [2.005, 6.518, 14.231], [6.015, 6.518, 14.231], [6.014, 9.506, 14.229], [2.004, 9.506, 14.23], [5.015, 4.988, 14.514], [5.014, 11.037, 14.514], [1.005, 4.988, 14.515], [1.005, 11.037, 14.515], [4.999, 1.998, 14.502], [0.99, 1.998, 14.502], [5.016, 8.013, 14.615], [1.006, 8.013, 14.616], [2.991, 1.997, 15.307], [7.001, 1.997, 15.305], [3.009, 11.071, 15.328], [7.018, 4.954, 15.329], [3.009, 4.953, 15.328], [7.018, 11.07, 15.328], [7.038, 8.013, 15.402], [3.029, 8.013, 15.403], [0.994, 9.539, 16.104], [5.003, 9.54, 16.102], [0.997, 0.508, 16.046], [5.007, 0.508, 16.046], [0.997, 3.487, 16.046], [5.007, 3.486, 16.046], [0.994, 6.485, 16.104], [5.003, 6.484, 16.103], [7.023, 9.534, 16.868], [3.014, 9.535, 16.867], [7.023, 0.509, 16.84], [3.013, 0.508, 16.84], [7.023, 3.486, 16.84], [3.013, 3.486, 16.84], [7.023, 6.489, 16.868], [3.014, 6.489, 16.867], [6.091, 8.012, 17.251], [2.08, 8.012, 17.252], [6.092, 11.038, 17.226], [2.082, 11.038, 17.226], [6.09, 1.997, 17.215], [2.078, 1.997, 17.217], [6.092, 4.985, 17.226], [2.082, 4.985, 17.226], [4.112, 8.012, 17.983], [0.102, 8.012, 17.988], [4.113, 11.036, 17.972], [0.102, 11.034, 17.973], [4.114, 1.997, 17.959], [0.103, 1.997, 17.963], [4.113, 4.988, 17.972], [0.102, 4.989, 17.972], [2.079, 9.523, 18.762], [6.087, 9.524, 18.763], [2.083, 0.495, 18.759], [6.091, 0.496, 18.76], [2.083, 3.499, 18.759], [6.091, 3.498, 18.76], [2.079, 6.5, 18.762], [6.087, 6.499, 18.763], [0.102, 9.515, 19.517], [4.114, 9.514, 19.517], [0.106, 0.493, 19.511], [4.118, 0.492, 19.508], [0.106, 3.501, 19.511], [4.118, 3.502, 19.508], [0.102, 6.508, 19.517], [4.114, 6.508, 19.517], [7.18, 8.011, 19.898], [3.172, 8.011, 19.892], [7.197, 11.014, 19.89], [3.189, 11.013, 19.891], [7.195, 1.997, 19.891], [3.189, 1.997, 19.886], [7.197, 5.009, 19.891], [3.189, 5.01, 19.891], [5.199, 8.011, 20.649], [1.188, 8.011, 20.645], [5.212, 11.011, 20.683], [1.201, 11.013, 20.675], [5.214, 1.997, 20.651], [1.198, 1.997, 20.646], [5.212, 5.012, 20.684], [1.201, 5.01, 20.676]]}}], "notes_on_the_results": {"notes": ["the search could add or remove atoms at the chemical potentials given, as if from a reservoir, and the interface energy includes what that gained; had the two crystals been their only source, with pure elements left over, the same cells would give 1.09 J/m², or less if those elements reacted in turn", "the calculated gap is 0.2 to 0.4 eV narrower than the measured one"]}, "run_times": ["structure search with the learned potential PET-MAD, 8 runs (168 to 252 atoms): 564 to 1,621 s each on 16 vCPUs (AMD EPYC, Intel Xeon).", "r²SCAN relaxation in our DFT code (252 atoms): 327 s on 60 vCPUs (Intel Xeon).", "r²SCAN single point in our DFT code (252 atoms): 2,267 s on 60 vCPUs (Intel Xeon)."]}